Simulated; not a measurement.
{"formula": "KMnO2", "space_group": "P2_1/m", "property": "relaxed structure and formation energy", "method": {"name": "r²SCAN+U (U = 1.7 eV on Mn)", "program": "dft", "known_error": "On oxides and halides with a U in our tests, it missed measured formation enthalpies by 0.03 eV per atom and volumes by 1% on average. Its competing phases and elements may have used any of our builds. Put on one zero, their energies agreed within 0.13 meV per atom in nine of ten, but about one magnetic run in fifty ended in another state."}, "notes": ["A learned potential took the relaxation's first steps, and DFT finished it. No distortion of lower symmetry was looked for, except any that an order of spins or orbitals brings, so the crystal may be unstable against one.", "The hull is built from a list of measured and predicted phases of these elements, in the same method. Most of those were relaxed by a learned potential and then loosely by DFT, which in a few left the potential's cell as it was.", "The energies of the metals with a U, and of O₂, F₂ and Cl₂, each have a shift that is fitted to measured formation enthalpies.", "A label such as K1 counts that element's sites, in the structure's order.", "The formation energy is relative to bcc K, Mn's fitted energy and O₂'s fitted energy.", "In our tests on oxides, the gap in r²SCAN with a U missed measured ones by 0.5 eV on average, and was about as often too wide as too narrow.", "r²SCAN+U can choose the wrong magnetic order, or give one to a crystal that really has none."], "caution": "Some of these results are doubtful; see the notes after them.", "values": {"formation_energy_eV_per_atom": -1.968, "energy_above_hull_meV_per_atom": 0, "band_gap_eV": 2.54, "gap_is_direct": false, "least_direct_gap_eV": 2.57, "density_g_per_cm3": 3.53, "volume_Å3_per_atom": 14.82, "magnetic_order": "ferrimagnetic", "kind_of_order_is_decided_in_this_method": true, "net_moment_μB_per_formula_unit": 0.0, "dimensions_of_bonding": 3, "is_polar": false, "nearest_neighbours_Å": {"Mn–O": 1.91, "K–O": 2.62}, "neighbours": {"K1, K2 and K3": "6 O at 2.62 to 2.92 Å [more O from 3.54 Å]", "K4": "6 O at 2.63 to 3.09 Å", "Mn1, Mn2 and Mn4": "5 O (4 at 1.91 to 1.94 and 1 at 2.27 to 2.34 Å) [MnO₅ square pyramid; more O from 2.89 Å]", "Mn3": "5 O (3 at 1.91, 1 at 1.95 and 1 at 2.20 Å) [MnO₅ square pyramid]", "O1": "3 Mn (2 at 1.93 and 1 at 2.34 Å, the nearest two 94° apart) and 3 K (2 at 2.80 and 1 at 2.82 Å)", "O2": "3 Mn (2 at 1.92 and 1 at 2.27 Å, the nearest two 95° apart) and 3 K (1 at 2.64 and 2 at 2.92 Å)", "O3 and O4": "2 Mn at 1.91 to 1.94 Å (94 to 96° apart) and 4 K at 2.63 to 3.09 Å", "O5": "3 Mn (1 at 1.91, 1 at 1.93 and 1 at 2.20 Å, the nearest two 96° apart) and 2 K at 2.64 and 2.69 Å", "O6": "3 Mn (1 at 1.93, 1 at 1.95 and 1 at 2.27 Å, the nearest two 94° apart) and 2 K at 2.62 and 2.66 Å", "O7": "2 Mn at 1.91 Å (95° apart) and 3 K (1 at 2.66, 1 at 2.76 and 1 at 2.88 Å)"}, "shortest_distances_of_other_pairs_Å": {"Mn–Mn": 2.82, "K–Mn": 3.07, "K–K": 3.14}, "lowest_mixture_of_other_formulas": [{"formula": "K3Mn4O8", "space_group": "P1", "share_of_atoms": 0.682, "formation_energy_eV_per_atom": -1.977, "structure_is_from": "the Materials Project"}, {"formula": "K2Mn2O3", "space_group": "P2_1/c", "share_of_atoms": 0.159, "formation_energy_eV_per_atom": -1.762, "structure_is_from": "the Materials Project"}, {"formula": "K3MnO3", "space_group": "P2_1/c", "share_of_atoms": 0.159, "formation_energy_eV_per_atom": -1.712, "structure_is_from": "the Materials Project"}], "energy_above_that_mixture_meV_per_atom": -67}, "structure": {"cell": {"a": 6.239, "b": 11.32, "c": 10.107, "beta": 94.68}, "sites": [["K", "2e", 0.0767, 0.25, 0.178], ["K", "2e", 0.8325, 0.25, 0.5758], ["K", "4f", 0.0636, 0.6054, 0.1166], ["K", "4f", 0.1874, 0.0361, 0.4137], ["Mn", "2e", 0.3588, 0.25, 0.7201], ["Mn", "2e", 0.6214, 0.25, 0.272], ["Mn", "4f", 0.3637, 0.001, 0.7303], ["Mn", "4f", 0.4857, 0.1251, 0.0108], ["O", "2e", 0.2955, 0.25, 0.9452], ["O", "2e", 0.687, 0.25, 0.0547], ["O", "4f", 0.1646, 0.1213, 0.6691], ["O", "4f", 0.1921, 0.6276, 0.6587], ["O", "4f", 0.3078, 0.5018, 0.9424], ["O", "4f", 0.4235, 0.1222, 0.2289], ["O", "4f", 0.4318, 0.6263, 0.2666]], "relaxed_in": "r²SCAN+U (U = 1.7 eV on Mn)", "before_relaxation": {"source": "a calculated one from the Materials Project", "space_group": "P2_1/m", "cell": {"a": 6.228, "b": 11.326, "c": 10.097, "beta": 94.73}, "sites": [["K", "2e", 0.0753, 0.25, 0.177], ["K", "2e", 0.8285, 0.25, 0.5755], ["K", "4f", 0.0662, 0.6048, 0.1169], ["K", "4f", 0.1896, 0.0371, 0.4149], ["Mn", "2e", 0.3559, 0.25, 0.7188], ["Mn", "2e", 0.6204, 0.25, 0.2723], ["Mn", "4f", 0.3626, 0.0012, 0.7294], ["Mn", "4f", 0.4842, 0.1251, 0.0112], ["O", "2e", 0.2947, 0.25, 0.9442], ["O", "2e", 0.6852, 0.25, 0.0554], ["O", "4f", 0.162, 0.1212, 0.6696], ["O", "4f", 0.1917, 0.6279, 0.6591], ["O", "4f", 0.3084, 0.502, 0.9409], ["O", "4f", 0.4239, 0.1219, 0.2279], ["O", "4f", 0.4341, 0.6266, 0.2672]]}}, "notes_on_the_results": {"notes": ["Through its 5 O, each Mn shares edges with 2 to 4 Mn, and corners with 0 to 2 Mn (Mn–O–Mn 101 to 102°). That count leaves out K.", "Another structure of this formula, one built by analogy with a form of RbMnO₂, in space group P-1, lies 1 meV per atom above the crystal, which counts as a tie, and its volume is about 5% larger.", "The relaxed crystal is itself among the listed phases, one from the Materials Project, and the Materials Project or the COD lists a sample in its space group.", "Its opposed Mn moments are equal, as in an antiferromagnet, and it counts as ferrimagnetic only because no symmetry relates their sites.", "In its magnetic order, a distortion shifts atoms by up to 0.02 Å, which is averaged out in the structure that is given.", "Occupations of the d shells' natural orbitals, out of 1 for each spin, with U = 1.7 eV on Mn: Mn1, majority 1.00, 0.99 × 2, 0.97, 0.48 and minority 0.27, 0.11, 0.10, 0.09 × 2; Mn2, majority 1.00, 0.99 × 2, 0.96, 0.48 and minority 0.28, 0.12, 0.10, 0.09, 0.08; Mn3, majority 1.00, 0.99 × 2, 0.97, 0.47 and minority 0.27, 0.13, 0.11, 0.09, 0.08; Mn4, majority 1.00 × 2, 0.99, 0.97, 0.47 and minority 0.27, 0.12, 0.10, 0.08 × 2.", "The electrons with a U may settle in several states, and this is the lowest that a search found in this cell.", "The band gap runs from the top of the valence bands at the zone-boundary point k = (0, 0, 0.5) in the spin of the negative moments to the bottom of the conduction bands at the zone-boundary point k = (0.5, 0, 0) in the other. The least direct gap within one spin lies at the zone-boundary point k = (0.5, 0, 0). Here k is in the reciprocal axes of the conventional cell."]}, "run_times": {"relaxation_and_ground_state": ["The learned potential PET-OMat, first guess at the structure, which DFT may not use (48 atoms): 11 s on 4 vCPUs (Intel Xeon).", "r²SCAN+U single point, 58 runs (spin-polarised): from 18 s (48 atoms, 16 k-points, light settings) to 2.7 min (48 atoms, 60 k-points) on 16 vCPUs (Intel Xeon), summing to 50 min.", "r²SCAN+U search for the lowest filling of the orbitals, 2 runs (48 atoms, 4 k-points, spin-polarised, light settings): 1.8 to 7.2 min each on 4 vCPUs (Intel Xeon).", "r²SCAN+U relaxation, 3 runs (48 atoms, spin-polarised): from 69 s (12 k-points, 6 steps) to 2.4 min (16 k-points, 5 steps) on 16 vCPUs (Intel Xeon), summing to 4.8 min.", "r²SCAN+U single point with band energies, 2 runs (48 atoms, 60 k-points, spin-polarised): 5.2 min (bands at 45 k-points) and 5.7 min (bands at 52 k-points) on 16 vCPUs (Intel Xeon).", "Together these used 18 vCPU-hours."]}}